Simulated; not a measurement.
{"step": "Sc(Me-amd)3* → Sc(CH3NC(CH3)NCH2)(Me-amd)2* + H*", "abbreviations": {"Me-amd": "N,N'-dimethylacetamidinate, C4H9N2"}, "face": "Al₃Sc(111)", "about": "Part of a network of reactions for the thermal atomic layer deposition of Al3Sc on itself. The slab was cut from the crystal at rev-vdW-DF2's lattice (a = 4.094 Å), and is 7.3 Å thick, with its lowest 50% of atoms held and Al and Sc outermost. In rev-vdW-DF2 it had the lowest surface energy of 9 endings of 5 low-index faces that aren't polar, each in its smallest cell, at chemical potentials midway between those of the film's equilibria with its two neighbouring solids. In rev-vdW-DF2's tests of this slab with Cl, CO and an adatom, a finer k-mesh than the energies' moved an energy of adsorption by up to 0.03 eV (2.3%), a wider cell (where the site was the same) by 0.04 eV (2.8%), and more held layers by 0.11 eV (7.6%), where the percentages are of those energies' mean size.", "method": "Plane-wave PAW DFT in our DFT code. rev-vdW-DF2 made the structures and vibrations, from starts that learned potentials proposed, and r²SCAN+rVV10, optB88-vdW and RPBE are single points on those structures. optB88-vdW is close kin to rev-vdW-DF2, so their agreement shows little, and RPBE has no dispersion, so it binds large fragments too weakly. A star marks what is adsorbed. Each fragment is alone in its cell on a clean face, where a film that grows is crowded and rough. Energies are electronic, with no zero-point energy unless they say so. The slab is Al84Sc28, with its lowest 56 atoms held, in a cell of 2.03 nm² by 27.5 Å, with a dipole correction. Its k-mesh is 2×2 shifted for structures and 2×2 shifted for energies, which are extrapolated from a Gaussian smearing of 0.2 eV. Each energy had a search for lower electronic states. rev-vdW-DF2's also tested for a magnet, and the other methods have spin only where it found one. Wavenumbers are with the slab held still, so by the reduced mass the stretch of a bond to one of its atoms is too low, by up to about half where that atom is much the lighter. Reactants and products are each at their lowest found, and apart, from runs that aren't among those timed here. For a metal complex that any cycle doses, a whole silane, H2, O2, O3 and N2O, that is only among the forms in which it lands from the gas. Free molecules and solids were relaxed in rev-vdW-DF2 too, in cells and meshes of their own, and each method has one cutoff for them and the slab. Atoms count as bonded within 1.22 times the sum of their covalent radii plus 0.1 Å, and hollows of different stacking aren't told apart.", "search": "The learned potential PET-MAD began 18 scans and 40 guesses with the bonds half made, and refined the lowest, which it also tried at 24 other places. Another learned potential climbed from 32 copies of the lowest tops. DFT tried 4 of the lowest paths, and a lower one may exist. Moves between sites and conformers are taken to be faster than the step. One calculator jumped between all these structures, which is the likely cause of any warning on its trajectory's energy.", "known_errors": ["Against 15 barriers of small molecules on Ru, Rh, Ir and NiAl, derived from measurements (three are those of functionals that match molecular beams, one of them RPBE), the mean absolute error was 0.41 eV (46% of the mean size) in rev-vdW-DF2, 0.50 (55%) in r²SCAN+rVV10, 0.35 (39%) in optB88-vdW and 0.16 (18%) in RPBE. On average rev-vdW-DF2 put the 7 from the gas 0.56 eV (77%) too low, the 5 splittings on the surface 0.29 eV (31%) too low and the 3 recombinations 0.28 eV (22%) too high. In rev-vdW-DF2, 29 differences between them of over 0.2 eV (0.87 on average) were 58% off, and 86% had the right sign. So rev-vdW-DF2 missed our pass mark (0.2 eV and 25%, with differences under 50% off and 85% right in sign). RPBE met it. Trends between faces are barely tested. No measured case had a halogen, a precursor or a large ligand, or was on Mo or a silicide.", "In all 26 whole reactions that were checked against tabulated enthalpies (of metal halides, carbonyls and RuO₄), all four methods put the way from the gaseous precursor to the film too far uphill, by a mean 1.6 to 1.9 eV a molecule (47% to 57% of the mean size). Their spread doesn't show this error, and how it's shared among the steps is unknown.", "A random 162 steps were searched again on PET-MAD alone, about three times as hard and from another seed. In rev-vdW-DF2 its top was over 0.1 eV lower (about 14% of a typical barrier) in 24, and that much higher in 11. Only 10 of the lower ones were converged saddles that lead to the products, and those were at most 0.5 eV lower.", "As a test of the program alone, VASP made r²SCAN+rVV10 single points on the same structures for 1099 steps of smaller fragments without spin. Its barriers differed from our DFT code's by a mean 0.004 eV (0.6% of their mean size), and by at most 0.03."], "outcome": "The top is a saddle that was converged on DFT's forces, with a negative curvature along its mode. DFT relaxations from its two sides gave the structures before and after it. Those could stop at 0.05 eV/Å, so either may be a shelf and no true minimum.", "top_above_the_reactants_eV": {"rev-vdW-DF2": 0.92, "r²SCAN+rVV10": 1.01, "optB88-vdW": 0.97, "RPBE": 1.17, "range": "0.25 eV, 25% of their mean size (0.09 eV without RPBE)"}, "top_above_the_free_molecule_eV": {"rev-vdW-DF2": -1.69, "r²SCAN+rVV10": -1.71, "optB88-vdW": -1.81, "RPBE": 1.41, "range": "3.22 eV, 195% of their mean size (0.12 eV without RPBE)", "signs": "differ, but only by RPBE's"}, "reaction_energy_eV": {"rev-vdW-DF2": -0.12, "r²SCAN+rVV10": -0.19, "optB88-vdW": -0.1, "RPBE": 0.09, "range": "0.28 eV, 224% of their mean size (0.09 eV without RPBE)", "signs": "differ, but only by RPBE's"}, "rates": {"about": "By transition-state theory, at kT/h over the highest in free energy of the top and the two sides, with no tunnelling, diffusion or count of equivalent paths. Where two fragments meet, a constant is per site, and is to be multiplied by both coverages. The adsorbate's atoms vibrate harmonically on a rigid slab, with imaginary modes and those under 50 cm⁻¹ raised to that, which understates the entropy of what is loosely bound.", "°C": [200, 300, 400], "forward": {"rev-vdW-DF2_zero_point_change_to_the_top_eV": -0.22, "rev-vdW-DF2_prefactor_over_the_top_at_300_°C_per_s": "6.7e+12", "log10_rate_constant_per_s": {"rev-vdW-DF2": [5.3, 6.7, 7.7], "r²SCAN+rVV10": [4.3, 5.9, 7.0], "optB88-vdW": [4.8, 6.3, 7.3], "RPBE": [2.7, 4.5, 5.8], "range": [2.6, 2.2, 1.9], "range_without_RPBE": [1.0, 0.8, 0.7]}}, "backward": {"rev-vdW-DF2_zero_point_change_to_the_top_eV": -0.04, "rev-vdW-DF2_prefactor_over_the_top_at_300_°C_per_s": "1.1e+13", "log10_rate_constant_per_s": {"rev-vdW-DF2": [2.3, 4.2, 5.6], "r²SCAN+rVV10": [0.5, 2.8, 4.3], "optB88-vdW": [2.0, 4.0, 5.4], "RPBE": [1.8, 3.9, 5.3], "range": [1.8, 1.4, 1.3], "range_without_RPBE": [1.8, 1.4, 1.3]}}, "from_the_gas": {"about": "Of an ideal gas that is trapped at every collision, and then either leaves or takes this step, on 15 sites a nm².", "collisions_per_site_and_s_at_10_Pa": [4700.0, 4200.0, 3900.0], "log10_chance_per_collision": {"rev-vdW-DF2": [0.0, 0.0, 0.0], "r²SCAN+rVV10": [0.0, 0.0, 0.0], "optB88-vdW": [0.0, 0.0, 0.0], "RPBE": [-23.2, -20.7, -18.9], "range": [23.2, 20.7, 18.9], "range_without_RPBE": [0.0, 0.0, 0.0]}}}, "in_rev-vdW-DF2": {"apart": {"Sc(Me-amd)3*": "Sc to 3 Al and 1 Sc; N to 1 Sc (×2); N to 1 Al", "Sc(CH3NC(CH3)NCH2)(Me-amd)2*": "Sc to 3 Al and 1 Sc; C to 1 Al and 1 Sc; H to 1 Sc; N to 1 Al; N to 1 Sc (×2)", "H*": "H to 2 Al and 1 Sc"}, "along_the_path": {"before": {"eV_against_the_top_on_the_structures_mesh": -0.9, "parting_C32–H35_Å": 1.1, "bonded": "Sc to 3 Al and 1 Sc; N to 1 Sc (×2); N to 1 Al"}, "top": {"eV_against_the_top_on_the_structures_mesh": 0.0, "parting_C32–H35_Å": 1.72, "bonded": "Sc to 2 Al; N to 1 Sc (×2); C to 1 Sc; H to 1 Al and 1 Sc; N to 1 Al"}, "after": {"eV_against_the_top_on_the_structures_mesh": -0.59, "parting_C32–H35_Å": 2.81, "bonded": "Sc to 2 Al and 1 Sc; N to 1 Sc (×2); C to 1 Al and 1 Sc; H to 2 Al and 1 Sc; C to 1 Sc; N to 1 Al"}}, "at_the_top": {"bonds_to_the_slab_Å": {"Sc1–Al(s)": [2.95, 3.26], "N27–Sc(s)": [2.29], "C32–Sc(s)": [2.53], "H35–Al(s)": [1.93], "H35–Sc(s)": [1.99], "N36–Sc(s)": [2.33], "N42–Al(s)": [2.0]}, "own_bonds_Å": {"Sc1–N6": 2.19, "C2–N6": 1.44, "Sc1–C7": 2.62, "N6–C7": 1.34, "C7–C8": 1.51, "Sc1–N12": 2.21, "C7–N12": 1.33, "N12–C13": 1.44, "Sc1–N21": 2.23, "C17–N21": 1.45, "Sc1–C22": 2.7, "N21–C22": 1.32, "C22–C23": 1.5, "Sc1–N27": 2.43, "C22–N27": 1.37, "N27–C28": 1.48, "Sc1–N36": 2.46, "C32–N36": 1.37, "N36–C37": 1.36, "C37–C38": 1.5, "Sc1–N42": 2.35, "C37–N42": 1.4, "N42–C43": 1.47}, "bader_charge_e": -1.25, "bader_charges_e": {"Sc1": 1.85, "C2": 0.37, "N6": -1.2, "C7": 0.99, "C8": 0.0, "N12": -1.2, "C13": 0.36, "C17": 0.34, "N21": -1.21, "C22": 0.96, "C23": 0.0, "N27": -1.21, "C28": 0.29, "C32": 0.3, "N36": -1.28, "C37": 0.72, "C38": 0.01, "N42": -1.35, "C43": 0.33}, "work_function_eV": {"clean": 4.43, "with_it": 3.22}, "d_band_centre_of_the_bonded_atoms_when_clean_eV": 1.96, "largest_move_of_a_slab_atom_Å": 0.35, "wavenumbers_cm-1": "797i 3i 42 52 55 60 66 72 80 87 97 100 106 111 131 134 146 151 153 164 171 176 184 188 213 217 228 239 247 259 267 274 291 302 313 319 322 341 345 360 375 393 422 476 506 517 537 544 546 551 566 597 735 742 781 784 929 937 941 960 982 995 1003 1010 1050 1052 1068 1076 1080 1084 1087 1096 1099 1108 1125 1128 1132 1133 1197 1202 1269 1286 1311 1340 1341 1343 1365 1375 1381 1387 1394 1397 1403 1404 1415 1418 1419 1422 1423 1428 1430 1435 1437 1439 1440 1445 1449 1452 1454 1469 1513 1530 2861 2865 2883 2888 2890 2891 2899 2901 2936 2936 2940 2943 2949 2965 2978 2989 2989 2999 2999 3007 3008 3036 3043 3045 3056 3108", "structure_Å": "Sc1 0.00 0.00 2.55; C2 0.72 1.22 5.70; H3 1.15 0.50 6.43; H4 0.14 1.96 6.27; H5 1.56 1.75 5.24; N6 -0.05 0.58 4.66; C7 -1.17 -0.11 4.89; C8 -1.84 -0.21 6.24; H9 -1.26 0.29 7.03; H10 -1.97 -1.27 6.52; H11 -2.84 0.23 6.20; N12 -1.68 -0.69 3.80; C13 -2.94 -1.39 3.85; H14 -2.94 -2.24 4.56; H15 -3.79 -0.73 4.11; H16 -3.16 -1.80 2.85; C17 3.31 -0.41 3.42; H18 3.34 -0.60 4.51; H19 4.17 -0.92 2.95; H20 3.44 0.67 3.26; N21 2.05 -0.83 2.84; C22 1.66 -2.09 2.95; C23 2.45 -3.12 3.71; H24 3.53 -2.98 3.54; H25 2.18 -4.14 3.41; H26 2.27 -3.02 4.80; N27 0.45 -2.38 2.37; C28 -0.33 -3.42 3.07; H29 -0.44 -3.18 4.14; H30 -1.33 -3.46 2.63; H31 0.11 -4.43 2.97; C32 2.05 3.01 2.46; H33 2.03 3.90 3.10; H34 2.97 2.43 2.51; H35 2.23 4.13 1.17; N36 0.91 2.27 2.27; C37 -0.33 2.82 2.40; C38 -0.59 4.03 3.25; H39 -0.54 3.74 4.32; H40 -1.58 4.46 3.05; H41 0.15 4.82 3.07; N42 -1.34 1.88 2.10; C43 -2.61 2.04 2.82; H44 -3.27 1.21 2.53; H45 -3.12 2.98 2.58; H46 -2.46 1.98 3.91; Al(s) 0.85 -0.11 -0.28; Al(s) -1.41 1.65 0.11; Sc(s) 0.30 -2.90 0.14; Sc(s) 1.40 2.72 0.04; Al(s) 1.90 5.59 -0.04"}}, "notes": ["Whatever has over nine atoms other than H is in a wider cell than the rest. Each energy is taken against its own cell's clean slab.", "In RPBE the reactant lies above the free molecule at this structure, so that method's rates here mean little."], "run_times": ["a search for a fragment's poses with the learned potential PET-MAD (158 atoms): 4,463 s on 16 vCPUs (AMD EPYC).", "a search for a step's saddles with the learned potential PET-MAD (158 atoms): 2,796 s on 16 vCPUs (AMD EPYC).", "rev-vdW-DF2 search for a saddle and its ends in our DFT code, with the learned potential PET-MAD choosing the steps, 2 runs (158 atoms): 1,002 to 1,998 s each on 16 vCPUs (AMD EPYC).", "rev-vdW-DF2 relaxation of a slab in our DFT code (112 atoms): 53 s on 16 vCPUs (AMD EPYC).", "rev-vdW-DF2 single point on a slab in our DFT code, with a search for lower electronic states, 3 runs (112 to 158 atoms): 47 to 405 s each on 16 vCPUs (AMD EPYC).", "r²SCAN+rVV10 single point on a slab in our DFT code, with a search for lower electronic states, 2 runs (112 to 158 atoms): 128 to 153 s each on 16 vCPUs (AMD EPYC).", "optB88-vdW single point on a slab in our DFT code, with a search for lower electronic states, 2 runs (112 to 158 atoms): 37 to 73 s each on 16 vCPUs (AMD EPYC).", "RPBE single point on a slab in our DFT code, with a search for lower electronic states, 2 runs (112 to 158 atoms): 37 to 60 s each on 16 vCPUs (AMD EPYC).", "searches for saddles and their ends with a learned potential, and not DFT (158 atoms): 32 s on one shared H100.", "rev-vdW-DF2 force constants of an adsorbate by finite differences in our DFT code, 8 runs (158 atoms): 703 to 1,358 s each on 16 vCPUs (AMD EPYC, Intel Xeon)."]}